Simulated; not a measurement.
{"formula": "NaMgCl3", "space_group": "R-3", "property": "lattice thermal conductivity", "of": {"temperature_K": 600}, "method": {"name": "the phonons' Boltzmann equation with three-phonon, four-phonon and isotope scattering, and wave-like tunnelling between branches, on forces from r²SCAN", "program": "The DFT code, phono3py 4.13 and FourPhonon 1.3, with our own scripts for the force constants", "known_error": "In our tests near 300 K, some in PBEsol, crystals that were too anharmonic for this method or had imaginary modes came out at 0.3 to 4 times the measured value."}, "notes": ["The crystal is taken as perfectly ordered, and any mixing of its elements on one kind of site, as in a solid solution, would usually lower the conductivity, and greatly if their masses differ widely.", "Wavevectors q are in the reciprocal axes of the conventional cell.", "The remaining notes are on the crystal's structure and ground state.", "The gap of a halide in r²SCAN is typically 25 to 35% too narrow, by our tests."], "caution": "Some of these results are doubtful; see the notes after them.", "values": {"conductivity_W_per_m_K": null}, "structure": {"cell": {"a": 6.514, "c": 18.583}, "sites": [["Na", "6c", 0, 0, 0.147], ["Mg", "6c", 0, 0, 0.3393], ["Cl", "18f", 0.0096, 0.3715, 0.9233]], "relaxed_in": "r²SCAN", "starting_structure": "a calculated one from the Materials Cloud three-dimensional crystals database, as copied in the data set Massive Atomic Diversity"}, "ground_state": {"method": "r²SCAN", "program": "dft", "energy_above_hull_meV_per_atom": 6, "magnetic_order": "none"}, "notes_on_the_results": {"notes": ["The conductivity isn't settled, since in displacements as large as thermal motion's at 600 K the cubic forces are 32.3% of the harmonic ones, and we trust force constants of the lattice at rest only up to 30%. The fitted force constants give no imaginary phonon.", "Its phonons' widths are on average 10.5% of their frequencies, where we trust this perturbation theory only up to 8%. Without four-phonon scattering, whose calculated rates are unsure once they are so high, the mean width would be 6.9%. The solution itself came to 1.00 W/(m K), as a mean over directions. That and the figures below may be far off, and count as no values. In our tests, crystals that were too anharmonic mostly came out at 0.4 to 0.9 times their measured conductivities, but CuI at 4 times. The force constants were fitted to the forces in 142 randomly displaced supercells, with Born charges found by perturbation theory with r²SCAN.", "By direction, the solution came to 1.11 W/(m K) in the plane of a and b, and 0.79 along c.", "The heat capacity is 1.79 MJ/(m³ K). In displacements as large as classical thermal motion's, the cubic forces are 32% of the harmonic ones. The strongest bonds set that figure, which says little of a loosely held atom. Over all the modes, most of which carry little heat, the phonons' widths are on average 10.5% of their frequencies, and would be 6.9% without four-phonon scattering. Four-phonon collisions make 19% of the scattering of those that carry the heat.", "Half of the heat is carried by phonons below 48 cm⁻¹, and nine tenths below 141, in a spectrum that reaches 363. Half is carried by free paths of over 5.3 nm, in modes that hold 1.0% of the heat capacity. Half is carried by phonons that are faster than 2.3 km/s, and half by those that live longer than 1.9 ps. These medians follow whichever modes still carry the heat, so more scattering can raise them.", "By frequency, in steps of 20 cm⁻¹ from zero, the shares of the heat are 10, 32, 22, 12, 6, 5, 3, 2, 2 and 1%, with 4% above 200. By branch, counted from the lowest at each wavevector, the first 6 carry 23, 25, 27, 3, 2 and 3%, and the other 24 together 17%.", "These are the 8 modes with the largest shares of the heat on this mesh of 1,089 wavevectors, each with its number of equivalent wavevectors, its frequency, speed and lifetime, and their joint share: branch 3 at q = (1/11, 0, 0), ×6, 27 cm⁻¹, 4.9 km/s, 12 ps, 7.8%; branch 1 at q = (1/11, 0, 0), ×6, 12 cm⁻¹, 2.2 km/s, 19 ps, 2.6%; branch 2 at q = (1/11, 0, 0), ×6, 15 cm⁻¹, 2.9 km/s, 11 ps, 2.5%; branch 1 at q = (0, 1/11, 1/3), ×6, 20 cm⁻¹, 2.6 km/s, 13 ps, 2.3%; branch 2 at q = (0, 1/11, 1/3), ×6, 21 cm⁻¹, 2.7 km/s, 12 ps, 2.3%; branch 3 at q = (0, 0, 1/3), ×2, 27 cm⁻¹, 4.4 km/s, 9.6 ps, 2.2%; branch 3 at q = (1/11, 0, 1/3), ×6, 37 cm⁻¹, 4.5 km/s, 3.2 ps, 1.8%; branch 1 at q = (1/11, 0, 1/3), ×6, 20 cm⁻¹, 2.6 km/s, 9.2 ps, 1.7%. The modes nearest Γ also stand for the longer waves that the mesh misses, so their shares, and those of the lowest frequencies, depend on the mesh. The four-phonon rates are sampled at random, so the lifetime and share of a mode that is scattered mostly that way can be far off.", "It would be 15% higher without four-phonon scattering, the same with one isotope of each element, and the same by relaxation times, which treat every collision as resisting the flow. Tunnelling between modes gives 40% of it, or 0.40 W/(m K), which is left out of the shares of the heat above. Our own correction for the longest sound waves, which phono3py's mesh samples poorly, gives 7% of the conductivity. In grains of 100 nm, whose walls scatter every phonon, it is 0.93 W/(m K), or 93% as much. That includes 0.40 W/(m K) of tunnelling, which was calculated again with the walls' scattering added to the modes' widths. Of the heat in those grains, tunnelling aside, half is carried below 53 cm⁻¹ and nine tenths below 152, and the lowest three branches carry 72%. With tunnelling, the conductivity within such a grain is 1.03 W/(m K) along a, 1.03 along b and 0.73 along c. Tunnelling isn't calculated again for the mean values without four-phonon scattering and with one isotope of each element, but is held at 0.40 W/(m K).", "By the fitted force constants, the lowest optical mode at Γ is 97 cm⁻¹, with 97% of its kinetic energy on Cl; and the lowest mode of the waves that double the cell, at q = (1/2, 0, 1/2), is 51 cm⁻¹, with 79% of its kinetic energy on Cl and 11% on Na. A mode can be low because its atoms are heavy, so these shares needn't show which atom is held most loosely.", "At 600 K its phonons are strongly damped. Heat then also shifts their frequencies, which is left out, and can change the value by a third or more.", "A separate calculation of its harmonic spectrum, by frozen waves, found no imaginary mode at its own wavevectors.", "The remaining notes are on the crystal's structure and ground state.", "Only estimates put some other structures of this formula higher, so one may still be lower. They rest partly on a stored DFT result in the DFT code's r²SCAN+rVV10, shifted by a fit to the scale of the DFT code's r²SCAN, and partly on structures that a learned potential relaxed, and DFT didn't."]}, "run_times": {"this_property": ["Drawing of randomly displaced supercells: 2 s on 4 vCPUs (AMD EPYC).", "r²SCAN single point, 142 runs: from 8 s (40 atoms, 2 k-points) to 21 s (50 atoms, 4 k-points) on 4 vCPUs (AMD EPYC), summing to 34 min.", "r²SCAN single point, 4 runs (2×2×2 k-mesh): from 7 s (40 atoms) to 12 s (50 atoms) on 16 vCPUs (AMD EPYC), summing to 39 s.", "r²SCAN DFPT permittivity and Born charges with their ground state (10 atoms, 50 k-points, further k-points of its own for the field's response): 8 s on 16 vCPUs (AMD EPYC).", "phono3py and FourPhonon, phonon Boltzmann transport with three-phonon scattering and randomly sampled four-phonon processes, after a fit of force constants to given forces (10 atoms, 1,089 three-phonon q-points): 15 min on 16 vCPUs (AMD EPYC).", "Together these used 6.5 vCPU-hours."]}}